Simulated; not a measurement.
{"formula": "SiP2S6", "space_group": "R3", "property": "band gap under pressure", "method": {"name": "r²SCAN+rVV10, from cells of slightly less and more volume with the shape and atoms relaxed, at 0 K", "program": "dft", "known_error": "In our tests of r²SCAN on nine mostly stiff crystals without moments, the gap's dE/d ln V was on average 1.0 eV from the measured one and its dE/dP 7 meV per GPa, though a soft crystal's error per GPa can be many times that."}, "notes": ["Its molecules, chains or layers are only weakly bound to one another, so the modulus, and any slope per GPa, is rough.", "The remaining notes are on the crystal's structure and ground state.", "The gap in r²SCAN+rVV10 is typically 20 to 30% too narrow, by our tests."], "caution": "Some of these results are doubtful; see the notes after them.", "structure": {"cell": {"a": 5.808, "c": 18.972}, "sites": [["Si", "3a", 0, 0, 0], ["P", "3a", 0, 0, 0.276], ["P", "3a", 0, 0, 0.3897], ["S", "9b", 0.0093, 0.3102, 0.0811], ["S", "9b", 0.0088, 0.6999, 0.9186]], "relaxed_in": "r²SCAN+rVV10", "starting_structure": "a calculated one from the Alexandria database"}, "values": {"gap_slope_with_pressure_meV_per_GPa": 44.2, "gap_slope_with_log_volume_eV": -1.1, "least_direct_gap_slope_with_log_volume_eV": 0.4, "hydrostatic_bulk_modulus_GPa": 24.9}, "ground_state": {"method": "r²SCAN+rVV10", "program": "dft", "energy_above_hull_meV_per_atom": 41, "band_gap_eV": 1.93, "magnetic_order": "none"}, "notes_on_the_results": {"notes": ["With 2% less and more volume (steps of 0.02 in ln V), and the shape and atoms relaxed, the pressure changes by +0.55 and −0.45 GPa, which is a bulk modulus of 24.9 GPa. Each 1% of volume changes a by 0.16% and c by 0.68%.", "The r²SCAN+rVV10 gap changes by +24 meV when squeezed and by −21 meV when stretched, so dE/d ln V is −1.10 eV and dE/dP is 44.2 meV per GPa.", "The least direct gap changes by −8 meV when squeezed and by +8 meV when stretched, so its dE/d ln V is 0.40 eV and its dE/dP is −16.2 meV per GPa.", "A slope of under 1 eV in the volume is within the method's error, so even its sign is unsure."]}, "run_times": {"this_property": ["r²SCAN+rVV10 relaxation in a fixed cell, 5 runs (9 atoms, 245 k-points): from 7 s (2 steps) to 14 s (5 steps) on 16 vCPUs (AMD EPYC), summing to 55 s.", "r²SCAN+rVV10 single point with band energies, 3 runs (9 atoms, 4×4×4 k-mesh, bands at 37 k-points): 11 to 12 s each on 4 vCPUs (AMD EPYC), summing to 34 s.", "Together these used 17 vCPU-minutes."]}}